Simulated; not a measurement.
{"formula": "Mn2Ni3Si", "space_group": "P6_3/mmc", "property": "magnetic moments under pressure", "method": {"name": "r²SCAN, from cells of slightly less and more volume with the shape and atoms relaxed, at 0 K", "program": "dft", "known_error": "In our tests of r²SCAN on three strongly magnetic metals, the net moment's fall with pressure was within 12% of the measured one in two of them, but three times too small in YFe₂, and in 29 crystals whose d ln m/d ln V was 1 or more, another meta-GGA found no magnetic order in half, and typically differed by a factor of two in the rest."}, "notes": ["r²SCAN can give V, Cr or Mn moments that are too large, or that the real metal lacks, and may then make it far too soft. In one test, on ten metals in which a third or more of the atoms were of those elements and had at least 1 μB, three bulk moduli were 24 to 43% below the measured ones, and the rest within 18%.", "The remaining notes are on the crystal's structure and ground state.", "r²SCAN can give a metal moments that are too large, or that the real one lacks, and can choose the wrong order.", "r²SCAN's large moments on Mn made several metals' volumes over 5% too large in our tests."], "structure": {"cell": {"a": 4.761, "c": 7.286}, "sites": [["Mn", "4f", "1/3", "2/3", 0.0655], ["Ni", "6h", 0.8298, 0.6596, 0.25], ["Si", "2a", 0, 0, 0]], "relaxed_in": "r²SCAN", "starting_structure": "a calculated one from the Alexandria database"}, "values": {"log_moment_slope_with_log_volume": 0.53, "hydrostatic_bulk_modulus_GPa": 167}, "ground_state": {"method": "r²SCAN", "program": "dft", "energy_above_hull_meV_per_atom": 3, "magnetic_order": "antiferromagnetic"}, "notes_on_the_results": {"notes": ["With 2% less and more volume (steps of 0.02 in ln V), and the shape and atoms relaxed, in the same magnetic order, the pressure changes by +3.48 and −3.18 GPa, which is a bulk modulus of 167 GPa. Each 1% of volume changes a by 0.36% and c by 0.28%.", "The integral of the spin density's size, which is 1.43 μB per atom, changes by −1.08% when squeezed and by +1.04% when stretched, so d ln m/d ln V is 0.53."]}, "run_times": {"this_property": ["r²SCAN relaxation in a fixed cell, 5 runs (12 atoms, 847 k-points, spin-polarised): from 22 s (1 step) to 37 s (3 steps) on 16 vCPUs (AMD EPYC), summing to 2.5 min."]}}